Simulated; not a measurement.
{"material": "amorphous Nb₀.₇La₀.₃O₂.₂ on AlGaAs₂", "family": "amorphous insulators on silicon, germanium and other cubic channels", "design": {"channel": "AlGaAs2", "host": "Nb", "guest": "La", "share": 0.3, "nitrogen": 0}, "what": "one periodic stack of amorphous Nb₀.₇La₀.₃O₂.₂ and AlGaAs₂(001), with two interfaces", "formula": "Al24Ga24La12Nb28As40O100", "method": "A stack is periodic, with two abrupt interfaces on AlGaAs₂(001), and has no native oxide, interlayer, hydrogen or fixed charge. Both of the channel's faces end in Al and Ga. The insulator has just enough extra anions to take the electrons of the faces' cut bonds. The channel is an unstrained, ordered cell of eight atoms, and not a random alloy. The insulator was melted and quenched between the faces by the learned potential PET-MAD, with every mass set to 25 u, under restraints that keep the channel whole, its back bonds free of anions, the anions apart and the film unpolarised. Then r²SCAN relaxed it for up to about eight steps at one k-point, with the channel's inner planes held, and lined up the two sides by the potentials at their atoms. The insulator's edges are medians over 6 cells of the glass alone, which PET-MAD quenched and r²SCAN relaxed. They are from PBE0 with 1/ε∞ of exact exchange, in one snapshot of PET-MAD's zero-point and 300 K vibrations. The channel's edges are HSE06's at r²SCAN's lattice, with the valence edge raised as spin–orbit coupling raises r²SCAN's. The code is our DFT code, but for the channel's lattice and spin–orbit shift and the glass's ε∞, which are VASP's.", "check_against_measurements": {"summary": "This method failed its check, against internal photoemission from one group on 12 channels and photoemission from seven groups on silicon. Between channels, a change in the insulator's conduction edge over the channel's valence edge was 0.68 eV off (root mean square), where 0.5 was allowed and predicting no change gives 0.70. A change of insulator was 0.69 eV off for electrons, against 0.64, and 0.87 for holes, against 0.92. Without silica, both were about twice as far off as predicting no change. Against internal photoemission, the conduction edges of insulators other than silica lay 0.5 eV too low on silicon, on average, and 0.5 eV too high on germanium. Barriers for holes were 0.7 eV too high on average, and Al₂O₃'s and HfO₂'s on silicon 0.9 to 2.3 eV too high. Nine of the alloy channels weren't compared, SiGe among them. The channel's gap, which the barrier for electrons subtracts, is unchecked, as are the density, the permittivity and the bonds.", "properties": {}}, "caveats": ["The potential feels no long-range field, and it sets where the ions near the interface end up, and so the interface's dipole. Melting eight pairs again in r²SCAN moved their mean barriers by up to 0.7 eV, and the standard errors leave that out.", "A stack has a gap if r²SCAN gives it over 0.3 eV at its one k-point. The others are averaged in, and the mean is unsound if they are the majority.", "By our own rule, a cell is partly crystallised if its cations' strongest Bragg peak is over half a perfect crystal's. Glassy ones have 0.15 to 0.4 of it, and some lie between.", "The hybrid's gaps of these glasses can miss those of real films by about 2 eV either way. Silica's is 9.9 eV against a measured 8.9 (Afanas'ev and Stesmans, 2000)."], "this_stack": {"electron_barrier_ev": 0.014, "hole_barrier_ev": 3.653, "r2scan_gap_at_one_k_point_ev": 1.063}, "mean_of_all_stacks": {"electron_barrier_ev": 0.365, "hole_barrier_ev": 3.302, "percent_with_a_gap": 100.0}, "partly_crystallised": false, "strongest_bragg_peak_of_the_cations": 0.231, "mean_atom_of_the_channel_faces": {"bonds_to_insulator_anions": 2.25, "bonds_to_insulator_cations": 0.062, "bonds_along_the_face": 0.0, "share_with_under_four_bonds": 0.0}, "largest_force_left_ev_angstrom": 0.041, "quench_ps": 13.8, "structure_from_learned_potential": {"lattice_angstrom": [[11.347, 0.0, 0.0], [0.0, 11.347, 0.0], [0.0, 0.0, 34.443]], "sites_fractional": [["Al", 0.9775, 0.9824, 0.4224], ["Ga", 0.2658, 0.26, 0.4067], ["Al", 0.0273, 0.5211, 0.4138], ["Ga", 0.2208, 0.7302, 0.3989], ["Al", 0.5269, 0.0362, 0.4106], ["Ga", 0.73, 0.2285, 0.4123], ["Al", 0.4741, 0.469, 0.4296], ["Ga", 0.769, 0.761, 0.4131], ["As", 0.1223, 0.3753, 0.3711], ["As", 0.3814, 0.1275, 0.3667], ["As", 0.1095, 0.8843, 0.3678], ["As", 0.3787, 0.61, 0.3717], ["As", 0.6159, 0.3807, 0.3765], ["As", 0.8796, 0.1219, 0.374], ["As", 0.6241, 0.8753, 0.3736], ["As", 0.8808, 0.6232, 0.372], ["Al", 0.9965, 0.2473, 0.3304], ["Ga", 0.2475, 0.9979, 0.3283], ["Al", 0.9969, 0.7487, 0.3283], ["Ga", 0.2515, 0.4998, 0.3289], ["Al", 0.5061, 0.2586, 0.3291], ["Ga", 0.7503, 0.9991, 0.3312], ["Al", 0.4982, 0.747, 0.3316], ["Ga", 0.7473, 0.4994, 0.3324], ["As", 0.1246, 0.125, 0.2883], ["As", 0.3754, 0.375, 0.2883], ["As", 0.1246, 0.625, 0.2883], ["As", 0.3754, 0.875, 0.2883], ["As", 0.6246, 0.125, 0.2883], ["As", 0.8754, 0.375, 0.2883], ["As", 0.6246, 0.625, 0.2883], ["As", 0.8754, 0.875, 0.2883], ["Al", 0.0, 0.0, 0.2471], ["Ga", 0.25, 0.25, 0.2471], ["Al", 0.0, 0.5, 0.2471], ["Ga", 0.25, 0.75, 0.2471], ["Al", 0.5, 0.0, 0.2471], ["Ga", 0.75, 0.25, 0.2471], ["Al", 0.5, 0.5, 0.2471], ["Ga", 0.75, 0.75, 0.2471], ["As", 0.1246, 0.375, 0.2059], ["As", 0.3754, 0.125, 0.2059], ["As", 0.1246, 0.875, 0.2059], ["As", 0.3754, 0.625, 0.2059], ["As", 0.6246, 0.375, 0.2059], ["As", 0.8754, 0.125, 0.2059], ["As", 0.6246, 0.875, 0.2059], ["As", 0.8754, 0.625, 0.2059], ["Al", 0.0, 0.25, 0.1647], ["Ga", 0.25, 0.0, 0.1647], ["Al", 0.0, 0.75, 0.1647], ["Ga", 0.25, 0.5, 0.1647], ["Al", 0.5, 0.25, 0.1647], ["Ga", 0.75, 0.0, 0.1647], ["Al", 0.5, 0.75, 0.1647], ["Ga", 0.75, 0.5, 0.1647], ["As", 0.1246, 0.125, 0.1235], ["As", 0.3754, 0.375, 0.1235], ["As", 0.1246, 0.625, 0.1235], ["As", 0.3754, 0.875, 0.1235], ["As", 0.6246, 0.125, 0.1235], ["As", 0.8754, 0.375, 0.1235], ["As", 0.6246, 0.625, 0.1235], ["As", 0.8754, 0.875, 0.1235], ["Al", 0.9986, 0.9952, 0.0825], ["Ga", 0.253, 0.2479, 0.0828], ["Al", 0.9974, 0.5015, 0.0838], ["Ga", 0.2552, 0.7499, 0.0817], ["Al", 0.4976, 0.0029, 0.0803], ["Ga", 0.7464, 0.2498, 0.083], ["Al", 0.4994, 0.5048, 0.083], ["Ga", 0.7451, 0.7556, 0.0799], ["As", 0.1137, 0.3653, 0.0463], ["As", 0.3837, 0.1428, 0.037], ["As", 0.1152, 0.8582, 0.0409], ["As", 0.3919, 0.6359, 0.0402], ["As", 0.6162, 0.3771, 0.041], ["As", 0.8722, 0.1249, 0.0445], ["As", 0.6051, 0.8663, 0.0382], ["As", 0.8836, 0.6265, 0.0395], ["Al", 0.997, 0.2399, 0.0006], ["Ga", 0.2275, 0.0166, 0.013], ["Al", 0.0367, 0.6987, 0.992], ["Ga", 0.2409, 0.5044, 0.0172], ["Al", 0.4582, 0.3322, 0.9926], ["Ga", 0.725, 0.0178, 0.0086], ["Al", 0.53, 0.7128, 0.9785], ["Ga", 0.7805, 0.4672, 0.0073], ["O", 0.9058, 0.2323, 0.8753], ["O", 0.9857, 0.4545, 0.9153], ["O", 0.3805, 0.4596, 0.5295], ["O", 0.221, 0.9714, 0.9591], ["O", 0.7904, 0.3002, 0.4601], ["O", 0.9997, 0.8813, 0.8521], ["O", 0.0611, 0.106, 0.8257], ["La", 0.0577, 0.6171, 0.4971], ["O", 0.9197, 0.2804, 0.7983], ["O", 0.239, 0.6467, 0.771], ["O", 0.9263, 0.07, 0.465], ["O", 0.617, 0.9214, 0.7303], ["La", 0.6927, 0.6991, 0.514], ["O", 0.1641, 0.3614, 0.688], ["O", 0.5836, 0.6797, 0.5786], ["O", 0.6808, 0.336, 0.6081], ["La", 0.3313, 0.3067, 0.7343], ["O", 0.3041, 0.8223, 0.439], ["O", 0.2469, 0.2519, 0.8229], ["O", 0.4435, 0.6439, 0.8215], ["O", 0.9459, 0.3871, 0.6225], ["Nb", 0.3695, 0.7421, 0.789], ["Nb", 0.3824, 0.7354, 0.4783], ["Nb", 0.4652, 0.8747, 0.6138], ["O", 0.7537, 0.4722, 0.9531], ["O", 0.6244, 0.5284, 0.6488], ["Nb", 0.1023, 0.5918, 0.7985], ["O", 0.627, 0.1235, 0.4352], ["Nb", 0.9389, 0.0665, 0.859], ["O", 0.9078, 0.7552, 0.5055], ["La", 0.6225, 0.9609, 0.8486], ["O", 0.9903, 0.2204, 0.9478], ["O", 0.8837, 0.3184, 0.544], ["O", 0.3479, 0.372, 0.4395], ["O", 0.5828, 0.801, 0.6463], ["O", 0.288, 0.9661, 0.5076], ["O", 0.337, 0.4207, 0.9814], ["Nb", 0.304, 0.2743, 0.8736], ["Nb", 0.0372, 0.9784, 0.6564], ["Nb", 0.8059, 0.8157, 0.9408], ["O", 0.452, 0.8785, 0.8804], ["La", 0.9903, 0.2656, 0.4842], ["Nb", 0.521, 0.3711, 0.6387], ["La", 0.7658, 0.9007, 0.6801], ["O", 0.637, 0.217, 0.5245], ["O", 0.4844, 0.3559, 0.6896], ["O", 0.1118, 0.427, 0.7956], ["O", 0.813, 0.9511, 0.968], ["La", 0.3049, 0.5842, 0.5767], ["O", 0.5278, 0.3133, 0.9473], ["Nb", 0.642, 0.7399, 0.7565], ["Nb", 0.5566, 0.1518, 0.932], ["O", 0.8123, 0.5701, 0.5945], ["La", 0.5326, 0.0427, 0.5108], ["O", 0.4279, 0.0106, 0.4488], ["O", 0.8784, 0.4964, 0.8358], ["O", 0.8075, 0.7589, 0.6348], ["O", 0.0677, 0.8666, 0.6175], ["O", 0.0904, 0.6697, 0.5645], ["Nb", 0.1141, 0.0888, 0.9367], ["Nb", 0.1572, 0.8371, 0.861], ["La", 0.1622, 0.879, 0.5557], ["O", 0.2069, 0.164, 0.4488], ["O", 0.6764, 0.7436, 0.9635], ["O", 0.2423, 0.8349, 0.8159], ["O", 0.707, 0.8066, 0.8015], ["O", 0.1105, 0.124, 0.9934], ["Nb", 0.671, 0.6595, 0.6224], ["O", 0.5315, 0.9554, 0.5748], ["Nb", 0.3541, 0.899, 0.9208], ["O", 0.2673, 0.0486, 0.5817], ["O", 0.5567, 0.4014, 0.4692], ["O", 0.7215, 0.6251, 0.8887], ["Nb", 0.3009, 0.125, 0.6249], ["O", 0.5364, 0.474, 0.8684], ["Nb", 0.5106, 0.0175, 0.7591], ["O", 0.595, 0.0952, 0.7939], ["O", 0.7456, 0.7271, 0.7176], ["Nb", 0.8204, 0.3513, 0.837], ["Nb", 0.6804, 0.3474, 0.4989], ["La", 0.9902, 0.6686, 0.6203], ["O", 0.6625, 0.1024, 0.8963], ["O", 0.4462, 0.2065, 0.881], ["O", 0.175, 0.0833, 0.661], ["O", 0.471, 0.7274, 0.7454], ["O", 0.4122, 0.4674, 0.6184], ["O", 0.2965, 0.4304, 0.885], ["Nb", 0.0895, 0.2532, 0.797], ["Nb", 0.1133, 0.3763, 0.6389], ["O", 0.6702, 0.3648, 0.8133], ["O", 0.386, 0.2039, 0.5115], ["O", 0.7462, 0.3709, 0.8914], ["O", 0.1561, 0.5282, 0.6259], ["O", 0.5037, 0.8094, 0.5025], ["O", 0.4085, 0.7839, 0.9567], ["Nb", 0.257, 0.0023, 0.4579], ["O", 0.141, 0.2132, 0.7507], ["O", 0.4093, 0.1215, 0.7348], ["O", 0.0923, 0.662, 0.8476], ["O", 0.2027, 0.2705, 0.6111], ["O", 0.8915, 0.3557, 0.9894], ["O", 0.9897, 0.9696, 0.5351], ["O", 0.432, 0.4088, 0.7865], ["O", 0.6356, 0.1187, 0.9778], ["O", 0.2131, 0.9752, 0.8872], ["O", 0.4404, 0.2244, 0.6238], ["Nb", 0.8843, 0.3517, 0.9296], ["O", 0.4488, 0.9029, 0.7939], ["O", 0.7016, 0.6833, 0.4533], ["O", 0.1232, 0.6349, 0.4309], ["O", 0.1649, 0.3614, 0.5074], ["O", 0.3388, 0.785, 0.5951], ["O", 0.8976, 0.0482, 0.6471], ["O", 0.239, 0.758, 0.9027], ["O", 0.9808, 0.8815, 0.6938], ["La", 0.3057, 0.5751, 0.9316], ["O", 0.7333, 0.9273, 0.5113], ["Nb", 0.6402, 0.511, 0.912], ["O", 0.9856, 0.4625, 0.459], ["Nb", 0.3252, 0.3439, 0.4976], ["La", 0.8603, 0.7118, 0.8403], ["O", 0.1047, 0.9397, 0.4532], ["O", 0.4356, 0.0381, 0.9386], ["O", 0.6392, 0.5852, 0.7802], ["Nb", 0.5467, 0.4824, 0.8128], ["O", 0.2614, 0.7, 0.5135], ["O", 0.201, 0.2049, 0.9106], ["O", 0.5227, 0.5805, 0.9468], ["O", 0.7782, 0.8528, 0.8889], ["O", 0.876, 0.8701, 0.4361], ["O", 0.4001, 0.9905, 0.6456], ["O", 0.718, 0.471, 0.5342], ["O", 0.1555, 0.6051, 0.9814], ["O", 0.4395, 0.5989, 0.4578], ["Nb", 0.8877, 0.9247, 0.4959], ["O", 0.9698, 0.652, 0.7798], ["Nb", 0.8119, 0.4007, 0.5844], ["O", 0.812, 0.0331, 0.8315], ["O", 0.9862, 0.0186, 0.9121], ["O", 0.9529, 0.7426, 0.9515]]}, "structure_after_r2scan": {"lattice_angstrom": [[11.347, 0.0, 0.0], [0.0, 11.347, 0.0], [0.0, 0.0, 34.443]], "sites_fractional": [["Al", 0.9862, 0.9798, 0.4213], ["Ga", 0.2675, 0.2575, 0.4059], ["Al", 0.0305, 0.5204, 0.4121], ["Ga", 0.2265, 0.7302, 0.3976], ["Al", 0.5297, 0.0366, 0.4085], ["Ga", 0.7348, 0.2263, 0.4114], ["Al", 0.4783, 0.4676, 0.4264], ["Ga", 0.7746, 0.7621, 0.4133], ["As", 0.1239, 0.3727, 0.3704], ["As", 0.3837, 0.1284, 0.3657], ["As", 0.1139, 0.8837, 0.3674], ["As", 0.3814, 0.609, 0.3706], ["As", 0.6211, 0.3787, 0.3758], ["As", 0.8829, 0.1195, 0.3738], ["As", 0.6275, 0.8736, 0.3736], ["As", 0.8818, 0.6228, 0.3718], ["Al", 0.9967, 0.2466, 0.3299], ["Ga", 0.2493, 0.9992, 0.3278], ["Al", 0.9973, 0.7486, 0.3282], ["Ga", 0.2516, 0.4992, 0.3284], ["Al", 0.5079, 0.2598, 0.3285], ["Ga", 0.7513, 0.9989, 0.3308], ["Al", 0.4997, 0.7478, 0.3311], ["Ga", 0.749, 0.4998, 0.3316], ["As", 0.1246, 0.125, 0.2883], ["As", 0.3754, 0.375, 0.2883], ["As", 0.1246, 0.625, 0.2883], ["As", 0.3754, 0.875, 0.2883], ["As", 0.6246, 0.125, 0.2883], ["As", 0.8754, 0.375, 0.2883], ["As", 0.6246, 0.625, 0.2883], ["As", 0.8754, 0.875, 0.2883], ["Al", 0.0, 0.0, 0.2471], ["Ga", 0.25, 0.25, 0.2471], ["Al", 0.0, 0.5, 0.2471], ["Ga", 0.25, 0.75, 0.2471], ["Al", 0.5, 0.0, 0.2471], ["Ga", 0.75, 0.25, 0.2471], ["Al", 0.5, 0.5, 0.2471], ["Ga", 0.75, 0.75, 0.2471], ["As", 0.1246, 0.375, 0.2059], ["As", 0.3754, 0.125, 0.2059], ["As", 0.1246, 0.875, 0.2059], ["As", 0.3754, 0.625, 0.2059], ["As", 0.6246, 0.375, 0.2059], ["As", 0.8754, 0.125, 0.2059], ["As", 0.6246, 0.875, 0.2059], ["As", 0.8754, 0.625, 0.2059], ["Al", 0.0, 0.25, 0.1647], ["Ga", 0.25, 0.0, 0.1647], ["Al", 0.0, 0.75, 0.1647], ["Ga", 0.25, 0.5, 0.1647], ["Al", 0.5, 0.25, 0.1647], ["Ga", 0.75, 0.0, 0.1647], ["Al", 0.5, 0.75, 0.1647], ["Ga", 0.75, 0.5, 0.1647], ["As", 0.1246, 0.125, 0.1235], ["As", 0.3754, 0.375, 0.1235], ["As", 0.1246, 0.625, 0.1235], ["As", 0.3754, 0.875, 0.1235], ["As", 0.6246, 0.125, 0.1235], ["As", 0.8754, 0.375, 0.1235], ["As", 0.6246, 0.625, 0.1235], ["As", 0.8754, 0.875, 0.1235], ["Al", 0.0004, 0.9941, 0.0824], ["Ga", 0.2529, 0.2478, 0.083], ["Al", 0.9973, 0.5016, 0.0835], ["Ga", 0.2546, 0.7504, 0.0817], ["Al", 0.4985, 0.0024, 0.08], ["Ga", 0.7465, 0.2497, 0.0831], ["Al", 0.4998, 0.5047, 0.0826], ["Ga", 0.7461, 0.754, 0.0803], ["As", 0.1146, 0.3659, 0.0456], ["As", 0.3838, 0.1435, 0.0365], ["As", 0.115, 0.8571, 0.0395], ["As", 0.3924, 0.6379, 0.0398], ["As", 0.6155, 0.3748, 0.0406], ["As", 0.8754, 0.1256, 0.0447], ["As", 0.6081, 0.8645, 0.0378], ["As", 0.884, 0.6273, 0.0386], ["Al", 0.9981, 0.2412, 0.0001], ["Ga", 0.2295, 0.0152, 0.0126], ["Al", 0.0363, 0.6991, 0.9906], ["Ga", 0.2409, 0.5062, 0.0166], ["Al", 0.4542, 0.3296, 0.9932], ["Ga", 0.7341, 0.0127, 0.0089], ["Al", 0.5324, 0.719, 0.9791], ["Ga", 0.7804, 0.4659, 0.0079], ["O", 0.9093, 0.2422, 0.8747], ["O", 0.9868, 0.4595, 0.9162], ["O", 0.3979, 0.459, 0.5279], ["O", 0.2259, 0.9759, 0.9577], ["O", 0.7978, 0.3021, 0.4582], ["O", 0.0074, 0.8908, 0.8502], ["O", 0.0675, 0.116, 0.8257], ["La", 0.0737, 0.6172, 0.4947], ["O", 0.9315, 0.2912, 0.7989], ["O", 0.2373, 0.6593, 0.7654], ["O", 0.9402, 0.0697, 0.4645], ["O", 0.6325, 0.9349, 0.7302], ["La", 0.7084, 0.7013, 0.5142], ["O", 0.1704, 0.3749, 0.6889], ["O", 0.598, 0.7084, 0.5816], ["O", 0.702, 0.3417, 0.6077], ["La", 0.3431, 0.3216, 0.7312], ["O", 0.3111, 0.8215, 0.4371], ["O", 0.2515, 0.2626, 0.8259], ["O", 0.439, 0.6513, 0.8174], ["O", 0.9653, 0.4147, 0.6187], ["Nb", 0.3697, 0.7493, 0.7842], ["Nb", 0.3976, 0.7363, 0.4753], ["Nb", 0.4988, 0.8661, 0.6076], ["O", 0.7531, 0.4718, 0.9531], ["O", 0.649, 0.5389, 0.6483], ["Nb", 0.1038, 0.6022, 0.7946], ["O", 0.6311, 0.1209, 0.4345], ["Nb", 0.9434, 0.0776, 0.8581], ["O", 0.9209, 0.7522, 0.5038], ["La", 0.6258, 0.9798, 0.8494], ["O", 0.9976, 0.2268, 0.947], ["O", 0.9002, 0.3272, 0.5433], ["O", 0.3521, 0.371, 0.437], ["O", 0.6178, 0.8152, 0.6465], ["O", 0.2967, 0.9675, 0.5069], ["O", 0.3378, 0.4231, 0.981], ["Nb", 0.3203, 0.2749, 0.8755], ["Nb", 0.0664, 0.9708, 0.6589], ["Nb", 0.808, 0.8172, 0.9385], ["O", 0.4592, 0.8807, 0.8789], ["La", 0.004, 0.2666, 0.4823], ["Nb", 0.5419, 0.3719, 0.637], ["La", 0.7941, 0.9055, 0.6826], ["O", 0.6513, 0.2192, 0.5226], ["O", 0.499, 0.371, 0.6878], ["O", 0.1211, 0.4366, 0.7928], ["O", 0.8199, 0.9498, 0.9671], ["La", 0.3232, 0.5853, 0.5738], ["O", 0.5224, 0.3069, 0.9479], ["Nb", 0.6463, 0.7606, 0.7571], ["Nb", 0.5661, 0.1508, 0.9343], ["O", 0.8224, 0.5863, 0.5885], ["La", 0.5496, 0.0439, 0.5057], ["O", 0.4331, 0.0073, 0.447], ["O", 0.889, 0.5089, 0.8346], ["O", 0.8384, 0.7501, 0.6413], ["O", 0.0959, 0.8537, 0.6214], ["O", 0.1113, 0.6679, 0.5624], ["Nb", 0.1207, 0.0963, 0.9372], ["Nb", 0.1656, 0.8472, 0.8588], ["La", 0.1805, 0.8797, 0.5568], ["O", 0.2094, 0.1583, 0.4472], ["O", 0.676, 0.7523, 0.9619], ["O", 0.25, 0.8449, 0.8134], ["O", 0.7092, 0.8245, 0.8027], ["O", 0.1116, 0.1245, 0.9934], ["Nb", 0.6963, 0.6703, 0.6239], ["O", 0.5519, 0.9609, 0.5705], ["Nb", 0.3603, 0.902, 0.9191], ["O", 0.2786, 0.0534, 0.5824], ["O", 0.5565, 0.3955, 0.4674], ["O", 0.747, 0.6427, 0.8929], ["Nb", 0.3269, 0.1155, 0.6266], ["O", 0.5562, 0.4992, 0.8659], ["Nb", 0.5184, 0.0307, 0.7568], ["O", 0.5951, 0.1087, 0.7935], ["O", 0.7581, 0.7382, 0.7217], ["Nb", 0.8289, 0.3645, 0.8358], ["Nb", 0.6862, 0.3496, 0.496], ["La", 0.0107, 0.6558, 0.6175], ["O", 0.6773, 0.1123, 0.8983], ["O", 0.4586, 0.1971, 0.8791], ["O", 0.2037, 0.0757, 0.6635], ["O", 0.4788, 0.7346, 0.7425], ["O", 0.4437, 0.4706, 0.6136], ["O", 0.3253, 0.4305, 0.8869], ["Nb", 0.1021, 0.2638, 0.797], ["Nb", 0.1297, 0.3798, 0.6386], ["O", 0.6807, 0.3781, 0.8108], ["O", 0.4007, 0.2032, 0.5087], ["O", 0.7533, 0.3864, 0.8892], ["O", 0.1846, 0.5272, 0.6247], ["O", 0.5184, 0.8094, 0.5004], ["O", 0.4099, 0.7843, 0.9551], ["Nb", 0.2618, 0.9978, 0.4572], ["O", 0.1558, 0.2204, 0.7513], ["O", 0.4221, 0.1353, 0.7305], ["O", 0.0972, 0.6719, 0.8433], ["O", 0.2209, 0.268, 0.6156], ["O", 0.8891, 0.3534, 0.9889], ["O", 0.0057, 0.9623, 0.5353], ["O", 0.442, 0.4209, 0.7834], ["O", 0.6429, 0.1176, 0.9797], ["O", 0.2266, 0.9819, 0.8843], ["O", 0.4602, 0.2257, 0.6251], ["Nb", 0.8863, 0.3553, 0.9293], ["O", 0.4535, 0.9115, 0.7883], ["O", 0.7096, 0.682, 0.4535], ["O", 0.1287, 0.6332, 0.4283], ["O", 0.1818, 0.3599, 0.5051], ["O", 0.3625, 0.7851, 0.5915], ["O", 0.9271, 0.0377, 0.6463], ["O", 0.2424, 0.7626, 0.9], ["O", 0.0068, 0.8899, 0.6993], ["La", 0.3112, 0.5816, 0.9323], ["O", 0.7495, 0.9269, 0.5107], ["Nb", 0.6534, 0.5287, 0.9117], ["O", 0.9954, 0.462, 0.4581], ["Nb", 0.3427, 0.3445, 0.4952], ["La", 0.8674, 0.7279, 0.8386], ["O", 0.1101, 0.9313, 0.4539], ["O", 0.4459, 0.0342, 0.9391], ["O", 0.6463, 0.604, 0.7818], ["Nb", 0.5569, 0.4945, 0.8105], ["O", 0.2796, 0.6983, 0.511], ["O", 0.2153, 0.2099, 0.9129], ["O", 0.5295, 0.5866, 0.9458], ["O", 0.7843, 0.8684, 0.8869], ["O", 0.8828, 0.8705, 0.4356], ["O", 0.4276, 0.982, 0.6406], ["O", 0.7254, 0.4721, 0.5322], ["O", 0.1565, 0.6067, 0.9802], ["O", 0.4514, 0.5983, 0.4552], ["Nb", 0.9037, 0.9228, 0.4953], ["O", 0.9705, 0.6608, 0.7762], ["Nb", 0.8255, 0.4124, 0.5813], ["O", 0.8187, 0.045, 0.8292], ["O", 0.9968, 0.0274, 0.9102], ["O", 0.9535, 0.7424, 0.9496]]}, "definitions": "The barrier for holes is the channel's valence edge less the insulator's, and that for electrons is the insulator's conduction edge less the channel's. By our own rule, the glass's valence edge passes over one filled level for every 20 anions, which in oxides usually puts it 0.2 to 0.7 eV under the highest, and with nitrogen can put it further. Its conduction edge passes over up to as many empty levels that are spread over fewer than ten atoms.", "run_times": ["r²SCAN and HSE06 on the channel's crystal in our DFT code (8 atoms): 41 s on 16 vCPUs (AMD EPYC).", "melt, quench and vibrations of the glass with PET-MAD, 6 runs (96 atoms): 1,632 to 2,655 s each on 4 vCPUs (AMD EPYC).", "r²SCAN relaxation of the glass in our DFT code, 6 runs (96 atoms): 173 to 681 s each on 16 vCPUs (AMD EPYC, Intel Xeon).", "levels of the glass in our DFT code, once with HSE06 and twice with dielectric-dependent PBE0, 6 runs (96 atoms): 316 to 1,322 s each on 16 vCPUs (AMD EPYC, Intel Xeon).", "melt and quench of the insulator on the channel with PET-MAD, 10 runs (228 atoms): 443 to 1,061 s each on 16 vCPUs (AMD EPYC, Intel Xeon).", "r²SCAN relaxation of the stack in our DFT code, 10 runs (228 atoms): 332 to 730 s each on 16 vCPUs (Intel Xeon)."]}